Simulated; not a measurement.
{"formula": "Pd13Zn2", "space_group": "P-1", "property": "orbital make-up of the electronic states", "method": {"name": "r²SCAN, with Löwdin's projections of the states", "program": "our DFT code", "known_error": "In our tests on 61 crystals, our DFT code and VASP agreed within 0.05 eV on a centre and 1 point on a share nine times in ten, but another choice of orbitals often changes a share by 10 to 60% of itself, and typically moves a centre by 0.1 eV, or by 0.3 for an early metal's d and 0.7 for a metal's p."}, "notes": ["Our DFT code projects the states on free atoms' orbitals, made orthogonal by Löwdin's method, and our own script averages over energy, so counts and shares are approximate.", "A shell's centre is the mean energy of the middle 80% of its filled states, over all its element's atoms, and its marks are the means around their 10% and 90% points. Its count includes its share of the bonds, so a formally empty shell has one too.", "In our tests against measurement (in arXiv:1505.05245 and arXiv:2007.11150), r²SCAN put the d states of Zn and Cd 1.6 to 3.2 eV too high.", "Energies are from the Fermi level, and states are counted down to −12 eV, or −17 for Zn 3d. A shell may have gaps between its marks, so its centre is a mean and needn't be a level. Weight in a distant band can pull a mark far out, and the centre too.", "Densities of states are of both spins, and are converged to about 5%, except beside narrow peaks and in dips. Those at the Fermi level are averaged over about 0.1 eV, so beside a steep edge they take in its tail.", "The rest of the states lies in shells that aren't named, such as most elements' outer s, or in no orbital, as between the atoms. Most metals' empty p shells aren't projected on, so their neighbours' counts and shares take in part of that weight."], "caution": "The crystal's structure or ground state is in some doubt; see the notes after the results.", "values": {"filled_shells": {"Pd 4d": {"electrons_per_atom": 9.3, "centre_eV": -2.52, "lower_mark_eV": -4.6, "upper_mark_eV": -0.5}, "Zn 3d": {"electrons_per_atom": 10.0, "centre_eV": -6.93, "lower_mark_eV": -7.1, "upper_mark_eV": -6.3}}, "states_at_the_fermi_level_per_eV_per_atom": 1.15, "mean_states_per_eV_per_atom_in_ranges_from_the_fermi_level": {"−1.5 to 0 eV": 1.67, "−0.3 to 0 eV": 1.58, "0 to 0.3 eV": 0.78, "0 to 1.5 eV": 0.38}, "shares_at_the_fermi_level_percent": {"Pd 4d": 93, "the rest": 7}, "states_at_the_fermi_level_per_eV_per_atom_of_its_element": {"Pd 4d": 1.24, "Zn 3d": 0.01}}, "structure": {"cell": {"a": 4.782, "b": 6.739, "c": 7.28, "alpha": 71.12, "beta": 84.17, "gamma": 89.43}, "sites": [["Pd", "1a", 0, 0, 0], ["Pd", "2i", 0.137, 0.2554, 0.2112], ["Pd", "2i", 0.1978, 0.4013, 0.8008], ["Pd", "2i", 0.2654, 0.5306, 0.401], ["Pd", "2i", 0.3333, 0.667, 0.999], ["Pd", "2i", 0.3831, 0.8074, 0.5963], ["Pd", "2i", 0.4706, 0.9305, 0.2023], ["Zn", "2i", 0.0695, 0.1408, 0.6055]], "relaxed_in": "r²SCAN", "starting_structure": "a calculated one from the Alexandria database"}, "ground_state": {"method": "r²SCAN", "program": "our DFT code", "energy_above_hull_meV_per_atom": 14, "magnetic_order": "ferromagnetic", "kind_of_order_is_decided_in_this_method": false}, "notes_on_the_results": {"notes": ["Within 1.5 eV of the Fermi level the density of states, per eV and atom and averaged over about 0.1 eV, is highest (1.86) at −1.40 eV. Within 1.5 eV of the Fermi level it is lowest (0.25) at +1.35 eV.", "The remaining notes are on the crystal's structure and ground state.", "The magnetic order is undecided, since the lowest states are too close to rank with confidence. DFT often gives a metal weak moments that the real one lacks, so this one's may not be real."]}, "run_times": {"this_property": ["Our DFT code, r²SCAN single point with density of states (15 atoms, 240 k-points, 1,540-point k-mesh for the density of states, spin-polarised): 5.5 min on 16 vCPUs (AMD EPYC)."]}}